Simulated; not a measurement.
{"formula": "ZnVTeO6", "space_group": "C2/c", "property": "a calculation that gave no result", "of": {"calculation": "magnetocrystalline anisotropy", "settings": {"functional": "r2SCAN", "self-consistent": false}}, "method": {"name": "magnetocrystalline anisotropy, for the crystal as relaxed in r²SCAN", "program": "dft"}, "notes": ["The remaining notes are on the crystal's structure and ground state.", "r²SCAN can choose the wrong magnetic order, or give one to a crystal that really has none."], "caution": "The crystal's structure or ground state is in some doubt; see the notes after the results.", "structure": {"cell": {"a": 4.942, "b": 8.933, "c": 8.965, "beta": 90.82}, "sites": [["Zn", "4a", 0, 0, 0], ["V", "4e", 0, 0.3339, 0.25], ["Te", "4e", 0, 0.6566, 0.25], ["O", "8f", 0.145, 0.492, 0.1342], ["O", "8f", 0.1772, 0.1669, 0.1314], ["O", "8f", 0.1828, 0.1892, 0.6363]], "relaxed_in": "r²SCAN", "starting_structure": "a calculated one from the Alexandria database"}, "ground_state": {"method": "r²SCAN", "program": "dft", "energy_above_hull_meV_per_atom": 87, "magnetic_order": "ferromagnetic", "kind_of_order_is_decided_in_this_method": false}, "notes_on_the_results": {"notes": ["The anisotropy is not settled, since second variation couldn't be solved, and self-consistent runs alone aren't made for an order of so low a symmetry. The finest k-mesh has 75 points, with a smearing of 0.05 eV.", "The remaining notes are on the crystal's structure and ground state.", "The crystal's relaxation began in space group P-31c with 18 atoms in the primitive cell, and didn't keep that symmetry.", "The magnetic order is undecided, since the lowest states are too close to rank with confidence.", "The gap depends on the order: in r²SCAN and on the same k-points, another state, with opposed spins and no net moment, has a gap that is 0.06 eV wider.", "Without a U, the gap in r²SCAN of a compound with moments on an open d shell can be several times too narrow."]}, "run_times": {"this_calculation": ["r²SCAN single point with force-theorem magnetic anisotropy, stopped by an error (18 atoms, 75 k-points, spin-polarised): 27 s on 16 vCPUs (AMD EPYC).", "r²SCAN single point (18 atoms, 75 k-points, spin-polarised): 48 s on 4 vCPUs (AMD EPYC).", "pymatgen, Ewald sums of magnetic dipoles: 2 s on 4 vCPUs (Intel Xeon).", "Together these used 11 vCPU-minutes."]}}